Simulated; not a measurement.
{"formula": "Li3CuO3", "space_group": "P4_2/mnm", "property": "large polarons", "method": {"name": "r²SCAN, by Fröhlich's model and Feynman's solution of it, from the band masses, the Born charges and the vibrations at Γ", "program": "dft", "known_error": "In our tests on six simple semiconductors and halides, the electrons' coupling lay within 20% of the value that follows from measurements in five (listed by Devreese, arXiv:cond-mat/0004497) and was half of it in CuCl (whose measured phonon we took from memory), and holes, edges of d or f bands and compounds of Pb, Bi or Po weren't tested."}, "notes": ["Masses are in electron masses, at the polar phonons' energy from each band edge, and α is the Fröhlich coupling. The model leaves out short-range forces, which can trap a carrier whatever its α.", "Here k is in the reciprocal vectors of the cell that is given.", "The remaining notes are on the crystal's structure and ground state.", "In our tests on oxides and fluorides of Cu or Ag that is beyond divalent, the gap in r²SCAN was typically 45 to 65% narrower than HSE06's, which may itself be too wide."], "structure": {"cell": {"a": 8.658, "c": 3.563}, "sites": [["Li", "4f", 0.167, 0.167, 0], ["Li", "8i", 0.1404, 0.603, 0], ["Cu", "4f", 0.3867, 0.3867, 0], ["O", "4g", 0.3985, 0.6015, 0], ["O", "8i", 0.1776, 0.3877, 0]], "relaxed_in": "r²SCAN", "starting_structure": "a calculated one from the Materials Project"}, "values": {"electron_frohlich_coupling": 3.16, "electron_polaron_binding_meV": 167, "electron_polaron_mass_m_e": 3.2, "hole_frohlich_coupling": null, "hole_polaron_binding_meV": null, "hole_polaron_mass_m_e": null, "mean_longitudinal_polar_phonon_meV": 50}, "ground_state": {"method": "r²SCAN", "program": "dft", "energy_above_hull_meV_per_atom": 0, "magnetic_order": "none"}, "notes_on_the_results": {"notes": ["ε∞ is 4.51 and ε₀ is 13.8, and 1/ε∞ − 1/ε₀, as a mean over directions, is 0.145. The longitudinal polar modes that screen most lie between 21 and 87 meV. One mean stands for them only roughly.", "Electrons, at A: the conductivity mass is 1.4, and α uses ⟨√m⟩² = 1.6, over 2 bands. Summed over the polar modes, α is 3.16, and with a mean phonon of 51 meV the length √(ħ/2mω) is 6.9 Å. The polaron is bound by 167 meV, and its mass is 3.2. With the band's anisotropy, the coupling is taken to add to the polaron's mass as α = 3.60 would in a round band. The bands' mixing, which is left out, would make the polaron heavier. By direction and band, the masses run from about 1.0 to 4.6 or more, so one mass stands for them only roughly.", "Holes, at a point near k = (0.42, 0.08, 0): the conductivity mass is 7.3, and α uses ⟨√m⟩² = 14, over 2 bands. Summed over the polar modes, α is 9.37, and with a mean phonon of 50 meV the length √(ħ/2mω) is 2.3 Å. The polaron is bound by 606 meV, and its mass is 1800. With the band's anisotropy, the coupling is taken to add to the polaron's mass as α = 11.62 would in a round band. The bands' mixing, which is left out, would make the polaron heavier. By direction and band, the masses run from about 5.5 to 92 or more, so one mass stands for them only roughly. The polaron's binding and mass are unsure, since so strongly coupled a carrier may well trap itself and hop, which a large polaron's model doesn't describe. None of these numbers for the holes counts as a value, since in r²SCAN another valley at a point near k = (0, 0, 0.12), or a flat stretch of the band, lies within 0.05 eV of their edge, and the model leaves that out."]}, "run_times": {"this_property": ["r²SCAN DFPT Γ-point phonons, permittivity and Born charges with their ground state (28 atoms, 72 k-points, further k-points of its own for the field's response): 56 s on 16 vCPUs (AMD EPYC).", "r²SCAN DFPT Γ-point phonons with their ground state (28 atoms, 216 k-points): 91 s on 16 vCPUs (AMD EPYC).", "r²SCAN single point with band energies, 2 runs (28 atoms, 32 k-points): 8 s (bands at 49 k-points) and 10 s (bands at 197 k-points) on 16 vCPUs (AMD EPYC).", "r²SCAN single point with band energies, 4 runs (28 atoms, 32 k-points): from 10 s (bands at 1 k-point) to 13 s (bands at 5 k-points) on 4 vCPUs (AMD EPYC), summing to 44 s.", "Together these used 47 vCPU-minutes."]}}